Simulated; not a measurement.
{"material": "amorphous Sr₀.₆Ca₀.₄O₁ on GaN", "family": "amorphous insulators on GaN and silicon carbide", "design": {"channel": "GaN", "host": "Sr", "guest": "Ca", "share": 0.4, "nitrogen": 0}, "what": "one periodic stack of partly crystallised Sr₀.₆Ca₀.₄O₁ and GaN(0001), with two interfaces", "formula": "Ca22Ga120Sr33H18N120O64", "method": "Quenched from the melt with the learned potential PET-MAD, and partly relaxed in r²SCAN with the channel's inner planes held. The barriers use this stack's line-up, HSE06 edges for the channel, and dielectric-dependent PBE0 edges for the vibrating glass. The channel is two mirrored halves, whose backs are capped with hydrogen and face each other across a gap.", "check_against_measurements": {"summary": "Barriers for holes were compared with 18 photoemission values from three groups, mostly of simple oxides on GaN. A change of insulator within one group's values was 0.63 eV off, against 1.03 eV for predicting no change, but among the metal oxides alone it was hardly better than predicting no change. Barriers for electrons failed the same check (1.6 eV off, no better than no change), and oxynitrides, the interface's own dipole and the other properties are unchecked.", "properties": {"barrier for holes": {"bar": "missed, with an error in a change of 0.63 eV, where 0.5 was allowed and predicting no change gives 1.03", "least_change_taken_as_resolved": "0.65 eV"}}, "failed": {"barrier for electrons": "an error in a change of 1.63 eV, against a bar of 0.50 and 1.60 for predicting no change"}}, "known_limit": "Against 12 measured cases on GaN and SiC, ten of this method's conduction edges were within about 0.8 eV, as often high as low. MgO's was about 3 eV too low, and that of an oxide of Al and Ti 1.5 eV too high. So a change in the barrier for electrons between insulators was no better than predicting none.", "caveats": ["By our own rule, a cell is partly crystallised if its cations' strongest Bragg peak is over half a perfect crystal's. Glassy ones have 0.15 to 0.4 of it, and some lie between.", "The hybrid's gaps of these glasses can miss those of real films by about 2 eV either way. Silica's is 9.9 eV against a measured 8.9 (Afanas'ev and Stesmans, 2000), and MgO's barriers on GaN are 2.3 eV for holes and 0.1 for electrons, against a measured 1.2 and 2.8 (Supardan and colleagues, 2019)."], "quench_ps": 13.8, "partly_crystallised": true, "strongest_bragg_peak_of_the_cations": 0.626, "barriers_ev": {"electrons": 0.298, "holes": 0.814}, "r2scan_gap_at_one_k_point_ev": 1.863, "largest_force_left_ev_angstrom": 0.12, "structure_from_learned_potential": {"lattice_angstrom": [[9.567, 5.524, 0.0], [-9.567, 5.524, 0.0], [0.0, 0.0, 59.918]], "sites_fractional": [["Ga", 0.9863, 0.4951, 0.4696], ["Ga", 0.1798, 0.8342, 0.4697], ["Ga", 0.9998, 0.9997, 0.4632], ["Ga", 0.1745, 0.3505, 0.47], ["Ga", 0.3341, 0.6676, 0.4614], ["Ga", 0.3212, 0.1619, 0.4702], ["Ga", 0.5115, 0.4994, 0.4698], ["Ga", 0.6561, 0.8297, 0.4704], ["Ga", 0.5067, 0.0175, 0.4704], ["Ga", 0.6682, 0.3355, 0.4619], ["Ga", 0.8392, 0.6861, 0.4699], ["Ga", 0.8447, 0.1644, 0.47], ["N", 0.16, 0.6587, 0.4574], ["N", 0.3368, 0.0055, 0.458], ["N", 0.163, 0.1757, 0.4577], ["N", 0.3465, 0.505, 0.4569], ["N", 0.4977, 0.8438, 0.4576], ["N", 0.4936, 0.3253, 0.4575], ["N", 0.6675, 0.6713, 0.458], ["N", 0.827, 0.9914, 0.4574], ["N", 0.6801, 0.1721, 0.4573], ["N", 0.83, 0.5119, 0.4571], ["N", 0.0141, 0.8388, 0.4571], ["N", 0.002, 0.3369, 0.4583], ["Ga", 0.1635, 0.6657, 0.4245], ["Ga", 0.334, 0.0009, 0.4256], ["Ga", 0.1678, 0.1693, 0.4248], ["Ga", 0.3349, 0.4982, 0.4243], ["Ga", 0.5024, 0.8372, 0.4247], ["Ga", 0.497, 0.3321, 0.4246], ["Ga", 0.6668, 0.6673, 0.4256], ["Ga", 0.831, 0.9988, 0.4247], ["Ga", 0.6683, 0.1651, 0.4246], ["Ga", 0.8349, 0.5036, 0.4245], ["Ga", 0.0017, 0.8324, 0.4246], ["Ga", 0.0003, 0.3336, 0.4257], ["N", 0.0, 0.5, 0.4142], ["N", 0.1667, 0.8333, 0.4142], ["N", 0.0, 0.0, 0.4142], ["N", 0.1667, 0.3333, 0.4142], ["N", 0.3333, 0.6667, 0.4142], ["N", 0.3333, 0.1667, 0.4142], ["N", 0.5, 0.5, 0.4142], ["N", 0.6667, 0.8333, 0.4142], ["N", 0.5, 0.0, 0.4142], ["N", 0.6667, 0.3333, 0.4142], ["N", 0.8333, 0.6667, 0.4142], ["N", 0.8333, 0.1667, 0.4142], ["Ga", 0.0, 0.5, 0.3816], ["Ga", 0.1667, 0.8333, 0.3816], ["Ga", 0.0, 0.0, 0.3816], ["Ga", 0.1667, 0.3333, 0.3816], ["Ga", 0.3333, 0.6667, 0.3816], ["Ga", 0.3333, 0.1667, 0.3816], ["Ga", 0.5, 0.5, 0.3816], ["Ga", 0.6667, 0.8333, 0.3816], ["Ga", 0.5, 0.0, 0.3816], ["Ga", 0.6667, 0.3333, 0.3816], ["Ga", 0.8333, 0.6667, 0.3816], ["Ga", 0.8333, 0.1667, 0.3816], ["N", 0.1667, 0.6667, 0.3709], ["N", 0.3333, 1.0, 0.3709], ["N", 0.1667, 0.1667, 0.3709], ["N", 0.3333, 0.5, 0.3709], ["N", 0.5, 0.8333, 0.3709], ["N", 0.5, 0.3333, 0.3709], ["N", 0.6667, 0.6667, 0.3709], ["N", 0.8333, 1.0, 0.3709], ["N", 0.6667, 0.1667, 0.3709], ["N", 0.8333, 0.5, 0.3709], ["N", 0.0, 0.8333, 0.3709], ["N", 1.0, 0.3333, 0.3709], ["Ga", 0.1667, 0.6667, 0.3382], ["Ga", 0.3333, 1.0, 0.3382], ["Ga", 0.1667, 0.1667, 0.3382], ["Ga", 0.3333, 0.5, 0.3382], ["Ga", 0.5, 0.8333, 0.3382], ["Ga", 0.5, 0.3333, 0.3382], ["Ga", 0.6667, 0.6667, 0.3382], ["Ga", 0.8333, 1.0, 0.3382], ["Ga", 0.6667, 0.1667, 0.3382], ["Ga", 0.8333, 0.5, 0.3382], ["Ga", 0.0, 0.8333, 0.3382], ["Ga", 1.0, 0.3333, 0.3382], ["N", 0.0, 0.5, 0.3275], ["N", 0.1667, 0.8333, 0.3275], ["N", 0.0, 0.0, 0.3275], ["N", 0.1667, 0.3333, 0.3275], ["N", 0.3333, 0.6667, 0.3275], ["N", 0.3333, 0.1667, 0.3275], ["N", 0.5, 0.5, 0.3275], ["N", 0.6667, 0.8333, 0.3275], ["N", 0.5, 0.0, 0.3275], ["N", 0.6667, 0.3333, 0.3275], ["N", 0.8333, 0.6667, 0.3275], ["N", 0.8333, 0.1667, 0.3275], ["Ga", 0.0, 0.5, 0.2949], ["Ga", 0.1667, 0.8333, 0.2949], ["Ga", 0.0, 0.0, 0.2949], ["Ga", 0.1667, 0.3333, 0.2949], ["Ga", 0.3333, 0.6667, 0.2949], ["Ga", 0.3333, 0.1667, 0.2949], ["Ga", 0.5, 0.5, 0.2949], ["Ga", 0.6667, 0.8333, 0.2949], ["Ga", 0.5, 0.0, 0.2949], ["Ga", 0.6667, 0.3333, 0.2949], ["Ga", 0.8333, 0.6667, 0.2949], ["Ga", 0.8333, 0.1667, 0.2949], ["N", 0.1667, 0.6667, 0.2842], ["N", 0.3333, 1.0, 0.2842], ["N", 0.1667, 0.1667, 0.2842], ["N", 0.3333, 0.5, 0.2842], ["N", 0.5, 0.8333, 0.2842], ["N", 0.5, 0.3333, 0.2842], ["N", 0.6667, 0.6667, 0.2842], ["N", 0.8333, 1.0, 0.2842], ["N", 0.6667, 0.1667, 0.2842], ["N", 0.8333, 0.5, 0.2842], ["N", 0.0, 0.8333, 0.2842], ["N", 1.0, 0.3333, 0.2842], ["H", 0.3333, 1.0, 0.2672], ["H", 0.1667, 0.1667, 0.2672], ["H", 0.3333, 0.5, 0.2672], ["H", 0.5, 0.8333, 0.2672], ["H", 0.6667, 0.6667, 0.2672], ["H", 0.6667, 0.1667, 0.2672], ["H", 0.8333, 0.5, 0.2672], ["H", 0.0, 0.8333, 0.2672], ["H", 1.0, 0.3333, 0.2672], ["Ga", 0.9968, 0.4934, 0.9988], ["Ga", 0.1655, 0.8473, 0.9979], ["Ga", 0.0078, 0.023, 0.0011], ["Ga", 0.1521, 0.311, 0.0017], ["Ga", 0.3214, 0.6642, 0.9985], ["Ga", 0.3413, 0.1664, 0.0062], ["Ga", 0.492, 0.5035, 0.9961], ["Ga", 0.6771, 0.8349, 0.9989], ["Ga", 0.5055, 0.995, 0.9975], ["Ga", 0.6663, 0.3369, 0.9967], ["Ga", 0.8376, 0.6697, 0.9984], ["Ga", 0.8349, 0.1683, 0.0049], ["N", 0.1577, 0.6718, 0.0096], ["N", 0.3415, 0.9991, 0.0108], ["N", 0.1783, 0.1662, 0.0142], ["N", 0.3202, 0.4917, 0.0091], ["N", 0.5007, 0.8263, 0.0095], ["N", 0.5027, 0.3403, 0.0095], ["N", 0.6646, 0.6616, 0.0096], ["N", 0.834, 0.0029, 0.0122], ["N", 0.6663, 0.169, 0.0096], ["N", 0.8324, 0.4988, 0.0098], ["N", 0.9984, 0.8455, 0.01], ["N", 0.9999, 0.3327, 0.0125], ["Ga", 0.1653, 0.6673, 0.0423], ["Ga", 0.3339, 0.997, 0.0436], ["Ga", 0.167, 0.1664, 0.0456], ["Ga", 0.3327, 0.4997, 0.0422], ["Ga", 0.5002, 0.8318, 0.0422], ["Ga", 0.5032, 0.3377, 0.043], ["Ga", 0.6666, 0.6656, 0.0422], ["Ga", 0.8327, 0.9986, 0.0444], ["Ga", 0.6647, 0.1671, 0.0429], ["Ga", 0.8335, 0.5, 0.0423], ["Ga", 0.9996, 0.8342, 0.0426], ["Ga", 0.0009, 0.335, 0.0445], ["N", 0.0, 0.5, 0.054], ["N", 0.1667, 0.8333, 0.054], ["N", 0.0, 0.0, 0.054], ["N", 0.1667, 0.3333, 0.054], ["N", 0.3333, 0.6667, 0.054], ["N", 0.3333, 0.1667, 0.054], ["N", 0.5, 0.5, 0.054], ["N", 0.6667, 0.8333, 0.054], ["N", 0.5, 0.0, 0.054], ["N", 0.6667, 0.3333, 0.054], ["N", 0.8333, 0.6667, 0.054], ["N", 0.8333, 0.1667, 0.054], ["Ga", 0.0, 0.5, 0.0867], ["Ga", 0.1667, 0.8333, 0.0867], ["Ga", 0.0, 0.0, 0.0867], ["Ga", 0.1667, 0.3333, 0.0867], ["Ga", 0.3333, 0.6667, 0.0867], ["Ga", 0.3333, 0.1667, 0.0867], ["Ga", 0.5, 0.5, 0.0867], ["Ga", 0.6667, 0.8333, 0.0867], ["Ga", 0.5, 0.0, 0.0867], ["Ga", 0.6667, 0.3333, 0.0867], ["Ga", 0.8333, 0.6667, 0.0867], ["Ga", 0.8333, 0.1667, 0.0867], ["N", 0.1667, 0.6667, 0.0974], ["N", 0.3333, 1.0, 0.0974], ["N", 0.1667, 0.1667, 0.0974], ["N", 0.3333, 0.5, 0.0974], ["N", 0.5, 0.8333, 0.0974], ["N", 0.5, 0.3333, 0.0974], ["N", 0.6667, 0.6667, 0.0974], ["N", 0.8333, 1.0, 0.0974], ["N", 0.6667, 0.1667, 0.0974], ["N", 0.8333, 0.5, 0.0974], ["N", 0.0, 0.8333, 0.0974], ["N", 1.0, 0.3333, 0.0974], ["Ga", 0.1667, 0.6667, 0.13], ["Ga", 0.3333, 1.0, 0.13], ["Ga", 0.1667, 0.1667, 0.13], ["Ga", 0.3333, 0.5, 0.13], ["Ga", 0.5, 0.8333, 0.13], ["Ga", 0.5, 0.3333, 0.13], ["Ga", 0.6667, 0.6667, 0.13], ["Ga", 0.8333, 1.0, 0.13], ["Ga", 0.6667, 0.1667, 0.13], ["Ga", 0.8333, 0.5, 0.13], ["Ga", 0.0, 0.8333, 0.13], ["Ga", 1.0, 0.3333, 0.13], ["N", 0.0, 0.5, 0.1407], ["N", 0.1667, 0.8333, 0.1407], ["N", 0.0, 0.0, 0.1407], ["N", 0.1667, 0.3333, 0.1407], ["N", 0.3333, 0.6667, 0.1407], ["N", 0.3333, 0.1667, 0.1407], ["N", 0.5, 0.5, 0.1407], ["N", 0.6667, 0.8333, 0.1407], ["N", 0.5, 0.0, 0.1407], ["N", 0.6667, 0.3333, 0.1407], ["N", 0.8333, 0.6667, 0.1407], ["N", 0.8333, 0.1667, 0.1407], ["Ga", 0.0, 0.5, 0.1734], ["Ga", 0.1667, 0.8333, 0.1734], ["Ga", 0.0, 0.0, 0.1734], ["Ga", 0.1667, 0.3333, 0.1734], ["Ga", 0.3333, 0.6667, 0.1734], ["Ga", 0.3333, 0.1667, 0.1734], ["Ga", 0.5, 0.5, 0.1734], ["Ga", 0.6667, 0.8333, 0.1734], ["Ga", 0.5, 0.0, 0.1734], ["Ga", 0.6667, 0.3333, 0.1734], ["Ga", 0.8333, 0.6667, 0.1734], ["Ga", 0.8333, 0.1667, 0.1734], ["N", 0.1667, 0.6667, 0.1841], ["N", 0.3333, 1.0, 0.1841], ["N", 0.1667, 0.1667, 0.1841], ["N", 0.3333, 0.5, 0.1841], ["N", 0.5, 0.8333, 0.1841], ["N", 0.5, 0.3333, 0.1841], ["N", 0.6667, 0.6667, 0.1841], ["N", 0.8333, 1.0, 0.1841], ["N", 0.6667, 0.1667, 0.1841], ["N", 0.8333, 0.5, 0.1841], ["N", 0.0, 0.8333, 0.1841], ["N", 1.0, 0.3333, 0.1841], ["H", 0.3333, 1.0, 0.2011], ["H", 0.1667, 0.1667, 0.2011], ["H", 0.3333, 0.5, 0.2011], ["H", 0.5, 0.8333, 0.2011], ["H", 0.6667, 0.6667, 0.2011], ["H", 0.6667, 0.1667, 0.2011], ["H", 0.8333, 0.5, 0.2011], ["H", 0.0, 0.8333, 0.2011], ["H", 1.0, 0.3333, 0.2011], ["Ca", 0.1578, 0.585, 0.7095], ["O", 0.5475, 0.5878, 0.6874], ["Sr", 0.4786, 0.2529, 0.6179], ["Sr", 0.2329, 0.4619, 0.5648], ["Sr", 0.0067, 0.6801, 0.6624], ["O", 0.346, 0.3527, 0.5913], ["Ca", 0.8929, 0.7983, 0.5655], ["Ca", 0.2879, 0.7402, 0.9024], ["Ca", 0.3896, 0.9123, 0.7114], ["O", 0.7858, 0.2385, 0.5448], ["O", 0.575, 0.4897, 0.6369], ["O", 0.1131, 0.69, 0.7961], ["O", 0.5948, 0.807, 0.4994], ["O", 0.8908, 0.7863, 0.6355], ["Sr", 0.2348, 0.1293, 0.5668], ["O", 0.1737, 0.905, 0.969], ["Sr", 0.3929, 0.2091, 0.7272], ["O", 0.7694, 0.6889, 0.733], ["O", 0.6737, 0.3779, 0.5897], ["O", 0.4706, 0.514, 0.9659], ["O", 0.2181, 0.425, 0.4982], ["O", 0.6505, 0.3422, 0.7285], ["Sr", 0.1138, 0.6715, 0.8338], ["O", 0.8738, 0.6788, 0.9686], ["O", 0.1836, 0.5405, 0.921], ["O", 0.1932, 0.4516, 0.6848], ["Sr", 0.0284, 0.8271, 0.7192], ["O", 0.3625, 0.7236, 0.7286], ["Ca", 0.7739, 0.5858, 0.6103], ["O", 0.0003, 0.0224, 0.5904], ["O", 0.8725, 0.7692, 0.4976], ["Sr", 0.003, 0.9946, 0.6621], ["O", 0.0216, 0.6215, 0.7351], ["Sr", 0.2014, 0.4277, 0.9526], ["O", 0.2238, 0.814, 0.4983], ["Sr", 0.2186, 0.7572, 0.7604], ["Ca", 0.7417, 0.9816, 0.9153], ["Sr", 0.0054, 0.6847, 0.5206], ["Ca", 0.5665, 0.4628, 0.5655], ["Sr", 0.0816, 0.664, 0.9508], ["Sr", 0.8086, 0.5358, 0.7536], ["O", 0.2089, 0.7672, 0.6354], ["O", 0.5058, 0.8754, 0.9168], ["Ca", 0.3441, 0.0169, 0.5199], ["O", 0.4559, 0.5682, 0.5421], ["Ca", 0.6821, 0.6901, 0.657], ["O", 0.8859, 0.1075, 0.6488], ["O", 0.5086, 0.0722, 0.6411], ["O", 0.7359, 0.8618, 0.97], ["Ca", 0.6763, 0.0154, 0.5199], ["O", 0.8967, 0.7796, 0.6844], ["O", 0.5452, 0.0904, 0.4988], ["Ca", 0.4447, 0.9076, 0.6127], ["Ca", 0.3268, 0.0206, 0.6621], ["Ca", 0.6532, 0.0157, 0.658], ["O", 0.4578, 0.2477, 0.5428], ["Ca", 0.0048, 0.0197, 0.521], ["Sr", 0.7546, 0.2458, 0.7066], ["Sr", 0.7847, 0.9189, 0.6134], ["O", 0.8434, 0.8432, 0.9208], ["O", 0.9952, 0.6682, 0.5908], ["O", 0.2175, 0.1112, 0.6401], ["O", 0.8801, 0.4428, 0.6813], ["O", 0.917, 0.4668, 0.498], ["Ca", 0.3456, 0.3469, 0.5193], ["Ca", 0.8889, 0.455, 0.5699], ["Ca", 0.8104, 0.3136, 0.9466], ["O", 0.6616, 0.9994, 0.5898], ["O", 0.5186, 0.9868, 0.9678], ["Sr", 0.5114, 0.7753, 0.9524], ["O", 0.0901, 0.6473, 0.873], ["Sr", 0.5649, 0.797, 0.5652], ["O", 0.1838, 0.8383, 0.9198], ["Sr", 0.5729, 0.1359, 0.5688], ["O", 0.2163, 0.7856, 0.6869], ["Sr", 0.5876, 0.748, 0.7167], ["O", 0.3498, 0.1739, 0.6897], ["O", 0.5509, 0.4742, 0.4985], ["O", 0.6492, 0.3334, 0.9665], ["O", 0.7775, 0.5738, 0.5438], ["O", 0.0525, 0.1693, 0.9782], ["O", 0.1114, 0.9065, 0.5442], ["Sr", 0.6822, 0.5369, 0.9462], ["Sr", 0.3594, 0.3759, 0.6703], ["Sr", 0.4513, 0.5749, 0.613], ["O", 0.8667, 0.5176, 0.9234], ["Sr", 0.1164, 0.8981, 0.6125], ["O", 0.2159, 0.4747, 0.6345], ["Ca", 0.2381, 0.7987, 0.5649], ["O", 0.6813, 0.6896, 0.5893], ["O", 0.2712, 0.9683, 0.7367], ["Sr", 0.968, 0.7395, 0.9019], ["Sr", 0.3448, 0.688, 0.5169], ["O", 0.5658, 0.7989, 0.6411], ["O", 0.3409, 0.0042, 0.5903], ["Sr", 0.0079, 0.3535, 0.6596], ["O", 0.8525, 0.2079, 0.9183], ["Ca", 0.9348, 0.8939, 0.9546], ["Ca", 0.1372, 0.5842, 0.6089], ["Sr", 0.1261, 0.2466, 0.6135], ["Sr", 0.6728, 0.3499, 0.5187], ["O", 0.8784, 0.1302, 0.4987], ["Ca", 0.8963, 0.134, 0.5678], ["O", 0.801, 0.9154, 0.5431], ["O", 0.1327, 0.5878, 0.5436], ["Sr", 0.3703, 0.0069, 0.9427], ["O", 0.9902, 0.4349, 0.9698], ["O", 0.4444, 0.9023, 0.5422], ["O", 0.2613, 0.1373, 0.4992], ["O", 0.0212, 0.3627, 0.5885], ["O", 0.1116, 0.2236, 0.5429], ["O", 0.2884, 0.6565, 0.9687], ["Ca", 0.6728, 0.6794, 0.5197], ["Sr", 0.33, 0.679, 0.6605], ["Sr", 0.9812, 0.4273, 0.8996], ["Sr", 0.0062, 0.3463, 0.5208], ["Sr", 0.7264, 0.5392, 0.7003], ["O", 0.61, 0.0013, 0.696], ["O", 0.3398, 0.6947, 0.5898]]}, "structure_after_r2scan": {"lattice_angstrom": [[9.567, 5.524, 0.0], [-9.567, 5.524, 0.0], [0.0, 0.0, 59.918]], "sites_fractional": [["Ga", 0.9844, 0.4898, 0.4698], ["Ga", 0.1768, 0.8297, 0.4701], ["Ga", 0.9994, 0.999, 0.4637], ["Ga", 0.1726, 0.346, 0.4702], ["Ga", 0.3334, 0.6664, 0.4621], ["Ga", 0.3204, 0.1575, 0.4703], ["Ga", 0.509, 0.4951, 0.4702], ["Ga", 0.6542, 0.8249, 0.4707], ["Ga", 0.5047, 0.0131, 0.4705], ["Ga", 0.6679, 0.3345, 0.4628], ["Ga", 0.8378, 0.6822, 0.4702], ["Ga", 0.8409, 0.1597, 0.4703], ["N", 0.1584, 0.6553, 0.4575], ["N", 0.3346, 0.0005, 0.4581], ["N", 0.1634, 0.1732, 0.4578], ["N", 0.3445, 0.5029, 0.4574], ["N", 0.4977, 0.8412, 0.4577], ["N", 0.4927, 0.3224, 0.4576], ["N", 0.666, 0.6669, 0.4582], ["N", 0.8257, 0.9881, 0.4575], ["N", 0.6775, 0.1699, 0.4577], ["N", 0.8302, 0.5095, 0.4573], ["N", 0.0118, 0.8368, 0.4576], ["N", 0.9999, 0.332, 0.4584], ["Ga", 0.1634, 0.6652, 0.4248], ["Ga", 0.3337, 0.0003, 0.4258], ["Ga", 0.1677, 0.1691, 0.425], ["Ga", 0.3349, 0.4983, 0.4247], ["Ga", 0.5022, 0.8369, 0.4249], ["Ga", 0.4971, 0.3318, 0.4249], ["Ga", 0.6666, 0.6669, 0.4258], ["Ga", 0.8308, 0.9983, 0.4249], ["Ga", 0.6682, 0.1652, 0.4249], ["Ga", 0.8347, 0.5033, 0.4247], ["Ga", 0.0016, 0.8323, 0.4249], ["Ga", 0.0, 0.333, 0.4259], ["N", 0.0, 0.5, 0.4142], ["N", 0.1667, 0.8333, 0.4142], ["N", 0.0, 0.0, 0.4142], ["N", 0.1667, 0.3333, 0.4142], ["N", 0.3333, 0.6667, 0.4142], ["N", 0.3333, 0.1667, 0.4142], ["N", 0.5, 0.5, 0.4142], ["N", 0.6667, 0.8333, 0.4142], ["N", 0.5, 0.0, 0.4142], ["N", 0.6667, 0.3333, 0.4142], ["N", 0.8333, 0.6667, 0.4142], ["N", 0.8333, 0.1667, 0.4142], ["Ga", 0.0, 0.5, 0.3816], ["Ga", 0.1667, 0.8333, 0.3816], ["Ga", 0.0, 0.0, 0.3816], ["Ga", 0.1667, 0.3333, 0.3816], ["Ga", 0.3333, 0.6667, 0.3816], ["Ga", 0.3333, 0.1667, 0.3816], ["Ga", 0.5, 0.5, 0.3816], ["Ga", 0.6667, 0.8333, 0.3816], ["Ga", 0.5, 0.0, 0.3816], ["Ga", 0.6667, 0.3333, 0.3816], ["Ga", 0.8333, 0.6667, 0.3816], ["Ga", 0.8333, 0.1667, 0.3816], ["N", 0.1667, 0.6667, 0.3709], ["N", 0.3333, 1.0, 0.3709], ["N", 0.1667, 0.1667, 0.3709], ["N", 0.3333, 0.5, 0.3709], ["N", 0.5, 0.8333, 0.3709], ["N", 0.5, 0.3333, 0.3709], ["N", 0.6667, 0.6667, 0.3709], ["N", 0.8333, 1.0, 0.3709], ["N", 0.6667, 0.1667, 0.3709], ["N", 0.8333, 0.5, 0.3709], ["N", 0.0, 0.8333, 0.3709], ["N", 1.0, 0.3333, 0.3709], ["Ga", 0.1667, 0.6667, 0.3382], ["Ga", 0.3333, 1.0, 0.3382], ["Ga", 0.1667, 0.1667, 0.3382], ["Ga", 0.3333, 0.5, 0.3382], ["Ga", 0.5, 0.8333, 0.3382], ["Ga", 0.5, 0.3333, 0.3382], ["Ga", 0.6667, 0.6667, 0.3382], ["Ga", 0.8333, 1.0, 0.3382], ["Ga", 0.6667, 0.1667, 0.3382], ["Ga", 0.8333, 0.5, 0.3382], ["Ga", 0.0, 0.8333, 0.3382], ["Ga", 1.0, 0.3333, 0.3382], ["N", 0.0, 0.5, 0.3275], ["N", 0.1667, 0.8333, 0.3275], ["N", 0.0, 0.0, 0.3275], ["N", 0.1667, 0.3333, 0.3275], ["N", 0.3333, 0.6667, 0.3275], ["N", 0.3333, 0.1667, 0.3275], ["N", 0.5, 0.5, 0.3275], ["N", 0.6667, 0.8333, 0.3275], ["N", 0.5, 0.0, 0.3275], ["N", 0.6667, 0.3333, 0.3275], ["N", 0.8333, 0.6667, 0.3275], ["N", 0.8333, 0.1667, 0.3275], ["Ga", 0.0, 0.5, 0.2949], ["Ga", 0.1667, 0.8333, 0.2949], ["Ga", 0.0, 0.0, 0.2949], ["Ga", 0.1667, 0.3333, 0.2949], ["Ga", 0.3333, 0.6667, 0.2949], ["Ga", 0.3333, 0.1667, 0.2949], ["Ga", 0.5, 0.5, 0.2949], ["Ga", 0.6667, 0.8333, 0.2949], ["Ga", 0.5, 0.0, 0.2949], ["Ga", 0.6667, 0.3333, 0.2949], ["Ga", 0.8333, 0.6667, 0.2949], ["Ga", 0.8333, 0.1667, 0.2949], ["N", 0.1667, 0.6667, 0.2842], ["N", 0.3333, 1.0, 0.2842], ["N", 0.1667, 0.1667, 0.2842], ["N", 0.3333, 0.5, 0.2842], ["N", 0.5, 0.8333, 0.2842], ["N", 0.5, 0.3333, 0.2842], ["N", 0.6667, 0.6667, 0.2842], ["N", 0.8333, 1.0, 0.2842], ["N", 0.6667, 0.1667, 0.2842], ["N", 0.8333, 0.5, 0.2842], ["N", 0.0, 0.8333, 0.2842], ["N", 1.0, 0.3333, 0.2842], ["H", 0.3333, 1.0, 0.2672], ["H", 0.1667, 0.1667, 0.2672], ["H", 0.3333, 0.5, 0.2672], ["H", 0.5, 0.8333, 0.2672], ["H", 0.6667, 0.6667, 0.2672], ["H", 0.6667, 0.1667, 0.2672], ["H", 0.8333, 0.5, 0.2672], ["H", 0.0, 0.8333, 0.2672], ["H", 1.0, 0.3333, 0.2672], ["Ga", 0.9957, 0.4914, 0.9989], ["Ga", 0.1655, 0.8457, 0.9977], ["Ga", 0.0086, 0.0228, 0.0011], ["Ga", 0.1537, 0.3114, 0.0018], ["Ga", 0.32, 0.6632, 0.9986], ["Ga", 0.3411, 0.1663, 0.006], ["Ga", 0.4919, 0.5032, 0.9965], ["Ga", 0.6781, 0.8353, 0.9989], ["Ga", 0.506, 0.9954, 0.9974], ["Ga", 0.6655, 0.3367, 0.9971], ["Ga", 0.8377, 0.669, 0.9986], ["Ga", 0.8353, 0.1686, 0.0046], ["N", 0.1568, 0.6703, 0.0096], ["N", 0.3411, 0.9988, 0.0105], ["N", 0.1782, 0.1659, 0.0142], ["N", 0.3208, 0.4922, 0.0092], ["N", 0.5006, 0.8259, 0.0093], ["N", 0.5022, 0.3402, 0.0097], ["N", 0.6654, 0.6621, 0.0096], ["N", 0.8351, 0.0035, 0.0121], ["N", 0.6665, 0.1688, 0.0096], ["N", 0.8325, 0.4985, 0.0099], ["N", 0.9993, 0.8453, 0.0098], ["N", 0.0009, 0.3322, 0.0125], ["Ga", 0.1649, 0.6672, 0.0423], ["Ga", 0.3339, 0.9971, 0.0434], ["Ga", 0.167, 0.1665, 0.0456], ["Ga", 0.3325, 0.4997, 0.0423], ["Ga", 0.5001, 0.8317, 0.0421], ["Ga", 0.5028, 0.3375, 0.043], ["Ga", 0.6666, 0.6657, 0.0422], ["Ga", 0.8327, 0.9988, 0.0442], ["Ga", 0.6648, 0.1671, 0.0429], ["Ga", 0.8334, 0.5, 0.0424], ["Ga", 0.9998, 0.8344, 0.0425], ["Ga", 0.0009, 0.3349, 0.0445], ["N", 0.0, 0.5, 0.054], ["N", 0.1667, 0.8333, 0.054], ["N", 0.0, 0.0, 0.054], ["N", 0.1667, 0.3333, 0.054], ["N", 0.3333, 0.6667, 0.054], ["N", 0.3333, 0.1667, 0.054], ["N", 0.5, 0.5, 0.054], ["N", 0.6667, 0.8333, 0.054], ["N", 0.5, 0.0, 0.054], ["N", 0.6667, 0.3333, 0.054], ["N", 0.8333, 0.6667, 0.054], ["N", 0.8333, 0.1667, 0.054], ["Ga", 0.0, 0.5, 0.0867], ["Ga", 0.1667, 0.8333, 0.0867], ["Ga", 0.0, 0.0, 0.0867], ["Ga", 0.1667, 0.3333, 0.0867], ["Ga", 0.3333, 0.6667, 0.0867], ["Ga", 0.3333, 0.1667, 0.0867], ["Ga", 0.5, 0.5, 0.0867], ["Ga", 0.6667, 0.8333, 0.0867], ["Ga", 0.5, 0.0, 0.0867], ["Ga", 0.6667, 0.3333, 0.0867], ["Ga", 0.8333, 0.6667, 0.0867], ["Ga", 0.8333, 0.1667, 0.0867], ["N", 0.1667, 0.6667, 0.0974], ["N", 0.3333, 1.0, 0.0974], ["N", 0.1667, 0.1667, 0.0974], ["N", 0.3333, 0.5, 0.0974], ["N", 0.5, 0.8333, 0.0974], ["N", 0.5, 0.3333, 0.0974], ["N", 0.6667, 0.6667, 0.0974], ["N", 0.8333, 1.0, 0.0974], ["N", 0.6667, 0.1667, 0.0974], ["N", 0.8333, 0.5, 0.0974], ["N", 0.0, 0.8333, 0.0974], ["N", 1.0, 0.3333, 0.0974], ["Ga", 0.1667, 0.6667, 0.13], ["Ga", 0.3333, 1.0, 0.13], ["Ga", 0.1667, 0.1667, 0.13], ["Ga", 0.3333, 0.5, 0.13], ["Ga", 0.5, 0.8333, 0.13], ["Ga", 0.5, 0.3333, 0.13], ["Ga", 0.6667, 0.6667, 0.13], ["Ga", 0.8333, 1.0, 0.13], ["Ga", 0.6667, 0.1667, 0.13], ["Ga", 0.8333, 0.5, 0.13], ["Ga", 0.0, 0.8333, 0.13], ["Ga", 1.0, 0.3333, 0.13], ["N", 0.0, 0.5, 0.1407], ["N", 0.1667, 0.8333, 0.1407], ["N", 0.0, 0.0, 0.1407], ["N", 0.1667, 0.3333, 0.1407], ["N", 0.3333, 0.6667, 0.1407], ["N", 0.3333, 0.1667, 0.1407], ["N", 0.5, 0.5, 0.1407], ["N", 0.6667, 0.8333, 0.1407], ["N", 0.5, 0.0, 0.1407], ["N", 0.6667, 0.3333, 0.1407], ["N", 0.8333, 0.6667, 0.1407], ["N", 0.8333, 0.1667, 0.1407], ["Ga", 0.0, 0.5, 0.1734], ["Ga", 0.1667, 0.8333, 0.1734], ["Ga", 0.0, 0.0, 0.1734], ["Ga", 0.1667, 0.3333, 0.1734], ["Ga", 0.3333, 0.6667, 0.1734], ["Ga", 0.3333, 0.1667, 0.1734], ["Ga", 0.5, 0.5, 0.1734], ["Ga", 0.6667, 0.8333, 0.1734], ["Ga", 0.5, 0.0, 0.1734], ["Ga", 0.6667, 0.3333, 0.1734], ["Ga", 0.8333, 0.6667, 0.1734], ["Ga", 0.8333, 0.1667, 0.1734], ["N", 0.1667, 0.6667, 0.1841], ["N", 0.3333, 1.0, 0.1841], ["N", 0.1667, 0.1667, 0.1841], ["N", 0.3333, 0.5, 0.1841], ["N", 0.5, 0.8333, 0.1841], ["N", 0.5, 0.3333, 0.1841], ["N", 0.6667, 0.6667, 0.1841], ["N", 0.8333, 1.0, 0.1841], ["N", 0.6667, 0.1667, 0.1841], ["N", 0.8333, 0.5, 0.1841], ["N", 0.0, 0.8333, 0.1841], ["N", 1.0, 0.3333, 0.1841], ["H", 0.3333, 1.0, 0.2011], ["H", 0.1667, 0.1667, 0.2011], ["H", 0.3333, 0.5, 0.2011], ["H", 0.5, 0.8333, 0.2011], ["H", 0.6667, 0.6667, 0.2011], ["H", 0.6667, 0.1667, 0.2011], ["H", 0.8333, 0.5, 0.2011], ["H", 0.0, 0.8333, 0.2011], ["H", 1.0, 0.3333, 0.2011], ["Ca", 0.162, 0.5719, 0.7113], ["O", 0.5609, 0.5655, 0.691], ["Sr", 0.4647, 0.225, 0.6196], ["Sr", 0.2211, 0.44, 0.5659], ["Sr", 0.0088, 0.664, 0.6651], ["O", 0.3301, 0.3278, 0.5927], ["Ca", 0.8821, 0.7731, 0.5669], ["Ca", 0.2807, 0.7263, 0.9021], ["Ca", 0.388, 0.8987, 0.7129], ["O", 0.7746, 0.2186, 0.5457], ["O", 0.5547, 0.4596, 0.6394], ["O", 0.0483, 0.6421, 0.7927], ["O", 0.5883, 0.7925, 0.4996], ["O", 0.8798, 0.7578, 0.6373], ["Sr", 0.2225, 0.1081, 0.568], ["O", 0.1714, 0.8971, 0.9685], ["Sr", 0.411, 0.2042, 0.7317], ["O", 0.7837, 0.6911, 0.7378], ["O", 0.66, 0.3546, 0.5908], ["O", 0.4691, 0.5138, 0.9663], ["O", 0.2107, 0.4102, 0.499], ["O", 0.6578, 0.3353, 0.7324], ["Sr", 0.0575, 0.6378, 0.8311], ["O", 0.8701, 0.6767, 0.9686], ["O", 0.1735, 0.5262, 0.92], ["O", 0.2071, 0.4369, 0.6871], ["Sr", 0.0259, 0.8311, 0.724], ["O", 0.3616, 0.7113, 0.7315], ["Ca", 0.7618, 0.5604, 0.6117], ["O", 0.9898, 0.9984, 0.5918], ["O", 0.8667, 0.7543, 0.4987], ["Sr", 0.991, 0.9659, 0.6623], ["O", 0.0314, 0.6264, 0.7353], ["Sr", 0.1929, 0.4226, 0.9528], ["O", 0.2146, 0.801, 0.4987], ["Sr", 0.2184, 0.7466, 0.7611], ["Ca", 0.7304, 0.9709, 0.9162], ["Sr", 0.997, 0.6669, 0.5213], ["Ca", 0.5552, 0.4413, 0.5667], ["Sr", 0.0715, 0.6564, 0.9504], ["Sr", 0.8369, 0.5346, 0.7587], ["O", 0.2048, 0.748, 0.6361], ["O", 0.4926, 0.8651, 0.9176], ["Ca", 0.3356, 0.0011, 0.5205], ["O", 0.4453, 0.5478, 0.5429], ["Ca", 0.6742, 0.6602, 0.6588], ["O", 0.883, 0.0861, 0.6481], ["O", 0.5068, 0.047, 0.6423], ["O", 0.7348, 0.8615, 0.9699], ["Ca", 0.666, 0.9982, 0.5205], ["O", 0.9132, 0.7741, 0.688], ["O", 0.538, 0.0754, 0.4995], ["Ca", 0.4327, 0.8832, 0.6137], ["Ca", 0.3302, 0.9927, 0.6643], ["Ca", 0.6504, 0.9857, 0.6585], ["O", 0.4471, 0.228, 0.5438], ["Ca", 0.9917, 0.9952, 0.5225], ["Sr", 0.6737, 0.2201, 0.6984], ["Sr", 0.7719, 0.8919, 0.6141], ["O", 0.8329, 0.8318, 0.9209], ["O", 0.9822, 0.6469, 0.5916], ["O", 0.2185, 0.0877, 0.6448], ["O", 0.8781, 0.4268, 0.6816], ["O", 0.9108, 0.4521, 0.4981], ["Ca", 0.3374, 0.3306, 0.5199], ["Ca", 0.876, 0.4326, 0.571], ["Ca", 0.7999, 0.3042, 0.9469], ["O", 0.6495, 0.9747, 0.5906], ["O", 0.5213, 0.9865, 0.9677], ["Sr", 0.5082, 0.7681, 0.953], ["O", 0.0525, 0.6224, 0.8704], ["Sr", 0.5531, 0.7738, 0.5662], ["O", 0.1731, 0.8222, 0.9184], ["Sr", 0.561, 0.1128, 0.57], ["O", 0.2286, 0.7672, 0.6873], ["Sr", 0.5874, 0.7386, 0.7183], ["O", 0.4236, 0.1621, 0.6934], ["O", 0.543, 0.4622, 0.4989], ["O", 0.6456, 0.3334, 0.967], ["O", 0.7677, 0.5528, 0.5448], ["O", 0.0558, 0.1701, 0.9778], ["O", 0.0999, 0.8866, 0.5451], ["Sr", 0.6782, 0.5357, 0.9464], ["Sr", 0.3776, 0.356, 0.6735], ["Sr", 0.4374, 0.548, 0.6144], ["O", 0.8574, 0.5084, 0.9234], ["Sr", 0.1071, 0.8735, 0.6141], ["O", 0.1966, 0.451, 0.6356], ["Ca", 0.2272, 0.7766, 0.566], ["O", 0.668, 0.6628, 0.5906], ["O", 0.2751, 0.9617, 0.7394], ["Sr", 0.9551, 0.7261, 0.901], ["Sr", 0.3347, 0.6685, 0.5179], ["O", 0.5603, 0.769, 0.6423], ["O", 0.33, 0.9835, 0.5918], ["Sr", 0.0087, 0.3278, 0.6639], ["O", 0.8359, 0.1959, 0.9182], ["Ca", 0.9314, 0.8902, 0.9544], ["Ca", 0.1238, 0.5606, 0.6105], ["Sr", 0.1051, 0.2246, 0.6152], ["Sr", 0.6633, 0.331, 0.5199], ["O", 0.8664, 0.118, 0.4991], ["Ca", 0.885, 0.1124, 0.5686], ["O", 0.7885, 0.892, 0.5439], ["O", 0.1242, 0.5687, 0.5441], ["Sr", 0.366, 0.9873, 0.9417], ["O", 0.9828, 0.4295, 0.9699], ["O", 0.434, 0.8831, 0.5432], ["O", 0.2599, 0.1261, 0.4993], ["O", 0.0086, 0.3391, 0.5888], ["O", 0.0988, 0.202, 0.5439], ["O", 0.2835, 0.6529, 0.9687], ["Ca", 0.6646, 0.6633, 0.5204], ["Sr", 0.324, 0.6546, 0.6613], ["Sr", 0.9658, 0.4141, 0.8992], ["Sr", 0.997, 0.3287, 0.5215], ["Sr", 0.7504, 0.5424, 0.7064], ["O", 0.6017, 0.9669, 0.6961], ["O", 0.3268, 0.6699, 0.5908]]}, "definitions": "The barrier for holes is the channel's valence edge less the insulator's, and that for electrons is the insulator's conduction edge less the channel's. By our own rule, the glass's valence edge passes over one filled level for every 20 anions, which in oxides usually puts it 0.2 to 0.7 eV under the highest, and with nitrogen can put it further. Its conduction edge passes over up to as many empty levels that are spread over fewer than ten atoms.", "run_times": ["r²SCAN and HSE06 on the channel's crystal (4 atoms): 11 s on 16 vCPUs (Intel Xeon).", "melt, quench and vibrations of the glass with PET-MAD, 6 runs (104 atoms): 2,603 to 2,677 s each on 4 vCPUs (AMD EPYC).", "r²SCAN relaxation of the glass in the DFT code, 6 runs (104 atoms): 153 to 1,244 s each on 16 vCPUs (AMD EPYC, Intel Xeon).", "levels of the glass in the DFT code, once with HSE06 and twice with dielectric-dependent PBE0, 6 runs (104 atoms): 295 to 1,127 s each on 16 vCPUs (AMD EPYC, Intel Xeon).", "melt and quench of the insulator on the channel with PET-MAD, 10 runs (287 atoms): 1,364 to 3,311 s each on 16 vCPUs (AMD EPYC).", "r²SCAN relaxation of the stack in the DFT code, 10 runs (377 atoms): 478 to 1,811 s each on 16 vCPUs (AMD EPYC, Intel Xeon)."]}